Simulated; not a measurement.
{"formula": "Ca2In3Ga", "space_group": "Pmm2", "property": "Bader charges", "method": {"name": "r²SCAN, with Bader's analysis of the density", "program": "our DFT code", "known_error": "In our tests on over 100 crystals, our DFT code's and VASP's mean charges of an element differed by 0.01 e in the median, and by about 0.3 e at most, in perchlorates, where our DFT code's match a calculation with all the electrons."}, "notes": ["Sites are numbered by element in the order of the structure's list, and are given only where an element's atoms differ by 0.05 e or more.", "A Bader charge is not an oxidation state: in a salt it's usually smaller, and in an alloy it also counts how the atoms share the space.", "Our own script averages the atoms' charges, and gives any maximum of the density on a bond between two like atoms of a non-metal or metalloid to those atoms.", "Electrons between the atoms, as in an electride, count as an atom's unless the density has a maximum there."], "structure": {"cell": {"a": 3.909, "b": 4.789, "c": 8.298}, "sites": [["Ca", "1a", 0, 0, 0], ["Ca", "1b", 0, 0.5, 0.4836], ["In", "1c", 0.5, 0, 0.3176], ["In", "1c", 0.5, 0, 0.6595], ["In", "1d", 0.5, 0.5, 0.8367], ["Ga", "1d", 0.5, 0.5, 0.1607]], "relaxed_in": "r²SCAN", "starting_structure": "a calculated one from the Alexandria database"}, "values": {"mean_charges_e": {"Ca": 1.35, "In": -0.66, "Ga": -0.71}, "charges_of_unlike_sites_e": {"In1": -0.67, "In2": -0.69, "In3": -0.63}, "mean_basin_volumes_Å3": {"Ca": 15.4, "In": 32.2, "Ga": 28.0}}, "ground_state": {"method": "r²SCAN", "program": "our DFT code", "energy_above_hull_meV_per_atom": 108, "magnetic_order": "none"}, "run_times": {"this_property": ["Our DFT code, r²SCAN single point with Bader charges (6 atoms, 550 k-points): 42 s on 4 vCPUs (Intel Xeon)."]}}